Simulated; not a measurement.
{"formula": "YHfIrO6", "space_group": "P-31c", "property": "Bader charges", "method": {"name": "r²SCAN, with Bader's analysis of the density", "program": "our DFT code", "known_error": "In our tests on over 100 crystals, our DFT code's and VASP's mean charges of an element differed by 0.01 e in the median, and by about 0.3 e at most, in perchlorates, where our DFT code's match a calculation with all the electrons."}, "notes": ["A Bader charge is not an oxidation state: in a salt it's usually smaller, and in an alloy it also counts how the atoms share the space.", "Our own script averages the atoms' charges, and gives any maximum of the density on a bond between two like atoms of a non-metal or metalloid to those atoms.", "The values leave out spin–orbit coupling.", "The remaining notes are on the crystal's structure and ground state.", "The magnetic orders were compared without spin–orbit coupling, which is strong on Ir, and can change which is lowest.", "r²SCAN can choose the wrong magnetic order, or give one to a crystal that really has none."], "caution": "The crystal's structure or ground state is in some doubt; see the notes after the results.", "structure": {"cell": {"a": 5.251, "c": 9.773}, "sites": [["Y", "2b", 0, 0, 0], ["Hf", "2c", "1/3", "2/3", 0.25], ["Ir", "2d", "2/3", "1/3", 0.25], ["O", "12i", 0.0161, 0.3604, 0.6375]], "relaxed_in": "r²SCAN", "starting_structure": "a calculated one from the Alexandria database"}, "values": {"mean_charges_e": {"Y": 2.33, "Hf": 2.7, "Ir": 2.04, "O": -1.18}, "mean_basin_volumes_Å3": {"Y": 12.8, "Hf": 10.0, "Ir": 11.3, "O": 13.8}}, "ground_state": {"method": "r²SCAN", "program": "our DFT code", "energy_above_hull_meV_per_atom": 95, "magnetic_order": "antiferromagnetic"}, "notes_on_the_results": {"notes": ["The remaining notes are on the crystal's structure and ground state.", "A distortion to a lower symmetry strains the crystal by up to 0.7% and shifts atoms by up to 0.06 Å, which is averaged out in the structure that is given.", "Without a U, the gap in r²SCAN of a compound with moments on an open d shell can be several times too narrow.", "By the formula's charges, its Ir has four 5d electrons, and in an octahedron spin–orbit coupling usually leaves such an ion with no moment (J = 0). So the real crystal may well have no moments on Ir, and no order of them. In our tests K₂OsBr₆ and Ba₂YIrO₆ kept their moments even with the coupling, though both are really non-magnetic (Warzanowski et al., doi:10.1103/PhysRevB.108.125120, 2023; and Hammerath et al., arXiv:1707.06027, 2017)."]}, "run_times": {"this_property": ["Our DFT code, r²SCAN single point with Bader charges (18 atoms, 160 k-points, spin-polarised): 55 s on 16 vCPUs (AMD EPYC)."]}}